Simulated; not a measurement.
{"formula": "BiFeO(AsO4)", "space_group": "P-1", "property": "band gap", "method": {"name": "HSE06, without phonons or spin–orbit coupling, but for the values that name the coupling", "program": "dft", "known_error": "In our tests on 44 magnetic insulators of 3d metals, HSE06 missed the measured gap, mostly an edge of absorption, by 0.7 eV on average, and was usually too wide."}, "notes": ["Those differ slightly, which adds to the error of any difference between the runs, and can by itself fail a check.", "Whether the gap is direct is judged in the zone of the magnetic cell, which is twice as large as the crystal's primitive cell and folds its bands.", "Excitations within a partly filled d shell can absorb light far below this gap.", "That is with the moments along c, and is only an estimate, since a magnet's band edges may be other states in the two methods.", "The remaining notes are on the crystal's structure and ground state.", "r²SCAN+U can choose the wrong magnetic order, or give one to a crystal that really has none."], "caution": "The crystal's structure or ground state is in some doubt; see the notes after the results.", "structure": {"cell": {"a": 5.256, "b": 6.878, "c": 6.938, "alpha": 109.02, "beta": 96.73, "gamma": 109.12}, "sites": [["Bi", "2i", 0.0846, 0.0211, 0.2571], ["Fe", "2i", 0.3282, 0.7241, 0.8684], ["As", "2i", 0.3521, 0.6171, 0.3183], ["O", "2i", 0.089, 0.3732, 0.278], ["O", "2i", 0.2297, 0.7276, 0.1597], ["O", "2i", 0.2703, 0.0538, 0.0091], ["O", "2i", 0.3573, 0.4102, 0.7393], ["O", "2i", 0.429, 0.7906, 0.5756]], "relaxed_in": "r²SCAN+U (U = 2.5 eV on Fe)", "starting_structure": "a calculated one from the Open Quantum Materials Database"}, "values": {"band_gap_eV": 2.73, "gap_type": "indirect, but nearly direct", "least_direct_gap_eV": 2.75, "band_gap_with_spin_orbit_eV": 2.49, "sizes_of_the_largest_moments_within_atomic_spheres_μB": {"Fe": 3.44}}, "ground_state": {"method": "r²SCAN+U", "program": "dft", "energy_above_hull_meV_per_atom": 12, "band_gap_eV": 2.27, "band_gap_with_spin_orbit_eV": 2.02, "magnetic_order": "antiferromagnetic"}, "notes_on_the_results": {"notes": ["The gap with spin–orbit coupling is HSE06's, less the 0.24 eV that the coupling takes from the gap in r²SCAN+U on this structure.", "The remaining notes are on the crystal's structure and ground state.", "The ground state's band edges weren't searched for again with spin–orbit coupling, so its gap with that may be too wide."]}, "run_times": {"this_property": ["HSE06 single point with band energies (32 atoms, 24 k-points, bands at 6 k-points, spin-polarised): 1.9 min on 32 vCPUs (AMD EPYC).", "PBEsol+U single point, 2 runs (32 atoms, 6 k-points, spin-polarised): 15 s each on 4 vCPUs (AMD EPYC).", "PBEsol+U search for the lowest filling of the orbitals (32 atoms, 6 k-points, spin-polarised, light settings): 74 s on 4 vCPUs (AMD EPYC).", "HSE06 single point with band energies (32 atoms, 24 k-points, bands at 6 k-points, spin-polarised): 11 min on 32 vCPUs (AMD EPYC).", "Together these used 7.0 vCPU-hours."]}}